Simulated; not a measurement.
{"formula": "Na3InCr2S6", "space_group": "C2/m", "property": "band gap", "method": {"name": "HSE06, without phonons or spin–orbit coupling", "program": "dft", "known_error": "In our tests on 44 magnetic insulators of 3d metals, HSE06 missed the measured gap, mostly an edge of absorption, by 0.7 eV on average, and was usually too wide."}, "notes": ["The least direct gap is taken within one spin.", "HSE06's band edges were sought on its k-mesh, at points where the ground state's bands lie at or near their edges, and where its own levels pointed to a narrower gap. So a place that symmetry doesn't fix is usually taken from those bands, and is only rough.", "HSE06 can open a false gap in a magnetic chalcogenide, pnictide or intermetallic compound of V, Cr, Fe, Co or Ni that is really a metal, or make a real gap far too wide: in one of our tests three times the measured one.", "Excitations within a partly filled d shell can absorb light far below this gap.", "HSE06 with spin–orbit coupling isn't set up here for magnets.", "Spin–orbit coupling, which is left out, may change this gap.", "Coordinates of k are in the reciprocal axes of the conventional cell.", "The remaining notes are on the crystal's structure and ground state.", "r²SCAN can choose the wrong magnetic order, or give one to a crystal that really has none."], "caution": "The crystal's structure or ground state is in some doubt; see the notes after the results.", "structure": {"cell": {"a": 6.345, "b": 10.987, "c": 6.854, "beta": 108.09}, "sites": [["Na", "2a", 0, 0, 0], ["Na", "4g", 0, 0.3373, 0], ["In", "2d", 0, 0.5, 0.5], ["Cr", "4h", 0, 0.1671, 0.5], ["S", "4i", 0.2167, 0, 0.7072], ["S", "8j", 0.2455, 0.3237, 0.7067]], "relaxed_in": "r²SCAN", "starting_structure": "a calculated one from the Alexandria database"}, "values": {"band_gap_eV": 2.69, "gap_type": "indirect", "valence_top_at": "Γ", "conduction_bottom_at": "near k = (0.33, 0, 0.17)", "least_direct_gap_eV": 2.87, "least_direct_gap_at": "Γ", "band_gap_with_spin_orbit_eV": null}, "ground_state": {"method": "r²SCAN", "program": "dft", "energy_above_hull_meV_per_atom": 17, "band_gap_eV": 1.96, "magnetic_order": "ferromagnetic", "kind_of_order_is_decided_in_this_method": false}, "notes_on_the_results": {"notes": ["Both edges belong to the majority spin.", "The remaining notes are on the crystal's structure and ground state.", "The magnetic order is undecided, since the lowest states are too close to rank with confidence.", "The gap depends on the order: in r²SCAN and on the same k-points, another state, with opposed spins and no net moment, has a gap that is 0.24 eV wider."]}, "run_times": {"this_property": ["HSE06 single point with band energies (12 atoms, 36 k-points, bands at 10 k-points, spin-polarised): 46 s on 16 vCPUs (Intel Xeon)."]}}